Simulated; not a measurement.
{"series": "Capture at the levels of Ga_In–v_In in bixbyite In₂O₃", "what_changes": "the charge", "about": "These values are gathered from the members' own records, and the series may have further members that aren't given here. A pair of members is compared in the methods that have both. The methods disagree on it if two put it in opposite orders, each by more than any stated margin, and it's otherwise too close to tell if one is within that margin. Signs are counted likewise. A percentage is null where the mean size is within the margin. Agreement between methods doesn't show that they're right.", "quantities": [{"quantity": "the level above the valence band, in eV", "methods_and_checks": ["DFT, in supercells of 120 to 224 sites, with the screened hybrid HSE06, r²SCAN with 1/ε∞ of exact exchange (DD-r²SCAN), the middle-range hybrid HISS and plain r²SCAN. Each has its own band edges and its own curves, along the line between the two charges' minima. A small v is a vacancy. HSE06's levels passed their lab check, missing 55 measured ones, mostly in Si, Ge and GaN, by 0.13 eV on average (10% of the gap), while HISS's and r²SCAN's failed it. HSE06's differences within a host missed by 0.14 eV, nearly their own mean size, its only three in oxides were about 0.4 eV too shallow, and no gate oxide or silicon nitride was checked."], "members": [{"member": "(+2/+1)", "note": "It lies on site 2 of In's 2 kinds (6 O at a mean 2.19 Å in the crystal) and site 2 of In's 2 kinds (6 O at a mean 2.19 Å in the crystal). Its own record has further notes. The search for starts, in HSE06 or r²SCAN, met a state well under its own lowest Ga_In–v_In(+2), at this charge or another, in which the host had rearranged further or another defect had formed. That state wasn't taken as a start. The search for starts, in HSE06 or r²SCAN, met a state well under its own lowest Ga_In–v_In(+1), at this charge or another, in which the host had rearranged further or another defect had formed. That state wasn't taken as a start.", "HSE06": 0.57, "DD-r²SCAN": 1.1, "HISS": 1.11}, {"member": "(+1/0)", "note": "It lies on site 2 of In's 2 kinds (6 O at a mean 2.19 Å in the crystal) and site 2 of In's 2 kinds (6 O at a mean 2.19 Å in the crystal). Its own record has further notes. The search for starts, in HSE06 or r²SCAN, met a state well under its own lowest Ga_In–v_In(+1), at this charge or another, in which the host had rearranged further or another defect had formed. That state wasn't taken as a start.", "HSE06": 0.83, "DD-r²SCAN": 1.41, "HISS": 1.37}, {"member": "(0/-1)", "note": "It lies on site 2 of In's 2 kinds (6 O at a mean 2.19 Å in the crystal) and site 2 of In's 2 kinds (6 O at a mean 2.19 Å in the crystal). Its own record has further notes.", "HSE06": 2.21, "DD-r²SCAN": 2.67, "HISS": 2.69, "r²SCAN": 1.4}]}, {"quantity": "the mean of the two charges' relaxation energies, in eV", "methods_and_checks": ["DFT, in supercells of 120 to 224 sites, with the screened hybrid HSE06, r²SCAN with 1/ε∞ of exact exchange (DD-r²SCAN), the middle-range hybrid HISS and plain r²SCAN. Each has its own band edges and its own curves, along the line between the two charges' minima. A small v is a vacancy. These missed their lab check: 20 in HSE06, mostly in GaN, were too large by 0.17 eV on average (53% of their mean), as an offset and not a factor, though changes within a host were good to 28%."], "members": [{"member": "(+2/+1)", "note": "It lies on site 2 of In's 2 kinds (6 O at a mean 2.19 Å in the crystal) and site 2 of In's 2 kinds (6 O at a mean 2.19 Å in the crystal). Its own record has further notes.", "HSE06": 0.98, "DD-r²SCAN": 1.12, "HISS": 1.23}, {"member": "(+1/0)", "note": "It lies on site 2 of In's 2 kinds (6 O at a mean 2.19 Å in the crystal) and site 2 of In's 2 kinds (6 O at a mean 2.19 Å in the crystal). Its own record has further notes.", "HSE06": 0.96, "DD-r²SCAN": 1.13, "HISS": 1.24, "r²SCAN": 0.41}, {"member": "(0/-1)", "note": "It lies on site 2 of In's 2 kinds (6 O at a mean 2.19 Å in the crystal) and site 2 of In's 2 kinds (6 O at a mean 2.19 Å in the crystal). Its own record has further notes.", "HSE06": 1.42, "DD-r²SCAN": 1.51, "HISS": 1.61, "r²SCAN": 1.07}], "agreement": {"margin": 0.03, "all methods": {"on_each_member's_sign": {"agree": 3, "disagree": 0}, "on_each_pair's_order": {"disagree": 0}}, "DD-r²SCAN against HSE06": {"on_each_member's_sign": {"agree": 3, "disagree": 0}, "on_each_pair's_order": {"disagree": 0}, "mean_difference": 0.133, "mean_absolute_difference_as_percent_of_the_mean_size": 11.9, "mean_absolute_difference_in_changes_between_members_as_percent_of_their_mean_size": 17.4}, "HISS against HSE06": {"on_each_member's_sign": {"agree": 3, "disagree": 0}, "on_each_pair's_order": {"disagree": 0}, "mean_absolute_difference_as_percent_of_the_mean_size": 21.4, "mean_absolute_difference_in_changes_between_members_as_percent_of_their_mean_size": 19.6}, "r²SCAN against HSE06": {"on_each_member's_sign": {"disagree": 0}, "on_each_pair's_order": {"disagree": 0}, "mean_absolute_difference_as_percent_of_the_mean_size": 37.8, "mean_absolute_difference_in_changes_between_members_as_percent_of_their_mean_size": 43.5}}}, {"quantity": "the classical barrier to capturing an electron, in eV, where the level is in the gap and the curves give one under 2.5", "methods_and_checks": ["DFT, in supercells of 120 to 224 sites, with the screened hybrid HSE06, r²SCAN with 1/ε∞ of exact exchange (DD-r²SCAN), the middle-range hybrid HISS and plain r²SCAN. Each has its own band edges and its own curves, along the line between the two charges' minima. A small v is a vacancy. These missed their lab check: half of 16 in HSE06 were 0.12 to 2.3 eV where the measured activation energy is under 0.09, so a high one doesn't show that the real capture is slow."], "members": [{"member": "(+2/+1)", "note": "It lies on site 2 of In's 2 kinds (6 O at a mean 2.19 Å in the crystal) and site 2 of In's 2 kinds (6 O at a mean 2.19 Å in the crystal). Its own record has further notes. HSE06's, DD-r²SCAN's and HISS's rest on an extended curve."}, {"member": "(+1/0)", "note": "It lies on site 2 of In's 2 kinds (6 O at a mean 2.19 Å in the crystal) and site 2 of In's 2 kinds (6 O at a mean 2.19 Å in the crystal). Its own record has further notes."}, {"member": "(0/-1)", "note": "It lies on site 2 of In's 2 kinds (6 O at a mean 2.19 Å in the crystal) and site 2 of In's 2 kinds (6 O at a mean 2.19 Å in the crystal). Its own record has further notes.", "DD-r²SCAN": 0.08, "HISS": 0.09}]}, {"quantity": "the classical barrier to capturing a hole, in eV, where the level is in the gap and the curves give one under 2.5", "methods_and_checks": ["DFT, in supercells of 120 to 224 sites, with the screened hybrid HSE06, r²SCAN with 1/ε∞ of exact exchange (DD-r²SCAN), the middle-range hybrid HISS and plain r²SCAN. Each has its own band edges and its own curves, along the line between the two charges' minima. A small v is a vacancy. These missed their lab check: half of 16 in HSE06 were 0.12 to 2.3 eV where the measured activation energy is under 0.09, so a high one doesn't show that the real capture is slow."], "members": [{"member": "(+2/+1)", "note": "It lies on site 2 of In's 2 kinds (6 O at a mean 2.19 Å in the crystal) and site 2 of In's 2 kinds (6 O at a mean 2.19 Å in the crystal). Its own record has further notes. HSE06's rests on an extended curve.", "HSE06": 0.04, "DD-r²SCAN": 0.0, "HISS": 0.0}, {"member": "(+1/0)", "note": "It lies on site 2 of In's 2 kinds (6 O at a mean 2.19 Å in the crystal) and site 2 of In's 2 kinds (6 O at a mean 2.19 Å in the crystal). Its own record has further notes. HSE06's, DD-r²SCAN's and HISS's rest on an extended curve.", "HSE06": 0.0, "DD-r²SCAN": 0.04, "HISS": 0.01, "r²SCAN": 0.01}, {"member": "(0/-1)", "note": "It lies on site 2 of In's 2 kinds (6 O at a mean 2.19 Å in the crystal) and site 2 of In's 2 kinds (6 O at a mean 2.19 Å in the crystal). Its own record has further notes. HSE06's, DD-r²SCAN's, HISS's and r²SCAN's rest on an extended curve.", "r²SCAN": 0.09}]}]}